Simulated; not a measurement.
{"formula": "NbVO4", "space_group": "C2", "property": "phonon spectrum", "method": {"name": "harmonic phonons by finite displacements in r²SCAN+U", "program": "Our DFT code for the forces and phonopy 4.13 for the interpolation, with our own scripts for the force constants and sums", "known_error": "In our tests of r²SCAN, 11 of 136 crystals with a measured structure had an imaginary mode, and in 7 crystals whose lowest mode was at 20i to 73i cm⁻¹, VASP's lay within 9 cm⁻¹ of it."}, "notes": ["The zone's boundary is listed only where a wave doubles the cell.", "A negative frequency is an imaginary one.", "Wavevectors q are in the reciprocal axes of the conventional cell.", "The remaining notes are on the crystal's structure and ground state.", "In our tests on oxides, the gap in r²SCAN with a U missed measured ones by 0.5 eV on average, and was about as often too wide as too narrow.", "r²SCAN+U can choose the wrong magnetic order, or give one to a crystal that really has none."], "caution": "Some of these results are doubtful; see the notes after them.", "values": {"has_imaginary_modes": null, "highest_frequency_cm-1": 881, "optical_frequencies_at_gamma_cm-1": [92, 109, 145, 210, 262, 300, 338, 393, 408, 449, 463, 513, 581, 594, 609], "frequencies_at_zone_boundary_cm-1": {"q = (1, 0, 0)": [3, 131, 138, 234, 289, 307, 313, 342, 349, 377, 393, 401, 483, 527, 545, 617, 640, 881], "q = (0, 0, 1/2)": [42, 42, 146, 150, 176, 189, 205, 233, 279, 291, 420, 436, 446, 452, 588, 597, 617, 646], "q = (1/2, 1/2, 0)": [60, 121, 145, 216, 227, 261, 272, 286, 333, 348, 397, 420, 439, 515, 534, 588, 641, 831], "q = (1/2, 1/2, 1/2)": [63, 108, 146, 210, 241, 265, 268, 286, 307, 360, 400, 417, 440, 505, 543, 590, 635, 829], "q = (1, 0, 1/2)": [86, 136, 146, 228, 280, 301, 323, 340, 345, 377, 397, 399, 486, 520, 554, 614, 641, 881]}, "dispersion_cm-1": {"(ζ, 0, 0)": {"ζ = 0": [0, 0, 0, 92, 109, 145, 210, 262, 300, 338, 393, 408, 449, 463, 513, 581, 594, 609], "ζ = 1/6*": [-41, 39, 78, 129, 139, 167, 209, 275, 297, 343, 395, 404, 453, 466, 523, 561, 605, 642], "ζ = 1/4": [26, 66, 121, 163, 172, 193, 212, 280, 320, 351, 394, 412, 469, 512, 542, 569, 642, 754], "ζ = 1/2*": [75, 139, 150, 184, 222, 261, 269, 307, 317, 342, 391, 395, 486, 512, 536, 565, 646, 761], "ζ = 3/4*": [71, 137, 150, 215, 285, 296, 304, 324, 343, 359, 390, 399, 492, 515, 558, 580, 657, 847], "ζ = 1": [3, 131, 138, 234, 289, 307, 313, 342, 349, 377, 393, 401, 483, 527, 545, 617, 640, 881]}, "(0, ζ, 0)": {"ζ = 0": [0, 0, 0, 92, 109, 145, 210, 262, 300, 338, 393, 408, 449, 463, 513, 581, 594, 609], "ζ = 1/4*": [-53, 61, 111, 147, 171, 176, 250, 272, 317, 339, 382, 400, 458, 505, 525, 555, 606, 680], "ζ = 1/2*": [-32, 109, 166, 209, 239, 251, 269, 307, 335, 355, 365, 405, 467, 532, 544, 584, 626, 786], "ζ = 3/4*": [30, 128, 159, 229, 276, 291, 304, 331, 346, 360, 384, 408, 477, 528, 548, 625, 627, 859], "ζ = 1": [3, 131, 138, 234, 289, 307, 313, 342, 349, 377, 393, 401, 483, 527, 545, 617, 640, 881]}, "(0, 0, ζ)": {"ζ = 0": [0, 0, 0, 92, 109, 145, 210, 262, 300, 338, 393, 408, 449, 463, 513, 581, 594, 609], "ζ = 1/24*": [-8, 7, 21, 94, 110, 146, 210, 262, 299, 337, 394, 408, 449, 463, 513, 582, 594, 610], "ζ = 1/8*": [10, 20, 58, 102, 116, 150, 209, 262, 298, 330, 405, 411, 448, 462, 515, 589, 594, 615], "ζ = 1/4*": [26, 33, 111, 122, 131, 162, 207, 258, 294, 310, 415, 429, 447, 458, 537, 595, 597, 634], "ζ = 3/8*": [37, 41, 140, 143, 161, 174, 205, 246, 287, 293, 419, 436, 446, 454, 576, 596, 604, 647], "ζ = 1/2": [42, 42, 146, 150, 176, 189, 205, 233, 279, 291, 420, 436, 446, 452, 588, 597, 617, 646]}}, "density_of_states": {"bin_width_cm-1": 50, "percent_of_modes": [1, 5, 7, 8, 8, 12, 11, 8, 7, 6, 8, 7, 5, 1, 1, 1, 2, 1], "percent_imaginary": 0.2}, "mean_frequency_cm-1": null, "zero_point_energy_meV_per_atom": null, "vibrational_entropy_J_per_K_mol_atoms": null, "isochoric_heat_capacity_J_per_K_mol_atoms": null}, "structure": {"cell": {"a": 5.52, "b": 5.501, "c": 5.537, "beta": 119.15}, "sites": [["Nb", "2a", 0, 0, 0], ["V", "2b", 0, 0.2732, 0.5], ["O", "4c", 0.201, 0.0113, 0.4116], ["O", "4c", 0.2107, 0.2679, 0.9296]], "relaxed_in": "r²SCAN+U (U = 1 eV on V)", "starting_structure": "a calculated one from the Materials Project"}, "ground_state": {"method": "r²SCAN+U", "program": "our DFT code", "energy_above_hull_meV_per_atom": 62, "magnetic_order": "ferromagnetic"}, "notes_on_the_results": {"notes": ["The force constants are from frozen waves at 6 distinct wavevectors, on a superlattice that is at least 7 Å across. The softest waves were calculated again with more k-points. One more wave was calculated, where the interpolation was imaginary. One further wave was calculated apart, and the interpolation doesn't use it.", "With so small a gap the electrons are smeared by 0.15 eV, as a metal's are, which can put some of them across it.", "The band gap in r²SCAN+U is too small for Born charges, so the LO–TO splitting is left out near Γ, and the top of each band of modes may be too low. So may the highest frequency, and any gap between the bands may be too wide or not be real.", "It isn't settled whether any mode is imaginary. The lowest calculated mode is 37i cm⁻¹ at q = (0, 1/3, 0). That mode's stiffness is within the calculation's noise of zero. It has 43% of its kinetic energy on O, 29% on Nb and 28% on V. O moves furthest.", "The sums over the modes don't count as values, since they need every mode to be real, which is in doubt. With every imaginary mode, which is 0.2% of all, taken as a real one of the same size, the sums over the zone give a mean frequency of 365 cm⁻¹, a zero-point energy of 67.9 meV per atom, and at 298 K an entropy of 18.5 and a heat capacity of 18.9 J/(K·mol of atoms).", "The forces are those of its calculated ferromagnetic order at 0 K.", "The dispersion's lines are in the reciprocal axes of the conventional cell, and run from Γ up to the wave that doubles the primitive cell. A point with * is interpolated, which is least sure for the lowest branches, and can make a real mode imaginary. On a superlattice under 10 Å across, a low mode with * can be off by half or more, as one was in our test of HfVGe. A mode with * that lies below the lowest calculated one may be the interpolation's own error. Here the interpolation may well make the lowest modes too soft. Without the LO–TO splitting, its longitudinal modes may be too low at ζ = 0, and any interpolated point is less sure.", "The remaining notes are on the crystal's structure and ground state.", "The crystal lies 62 meV per atom above another structure of this formula, one from OQMD in space group C2/m."]}, "run_times": {"this_property": ["Our DFT code, r²SCAN+U single point, 117 runs (spin-polarised): from 30 s (6 atoms, 1,458 k-points) to 8.1 min (48 atoms, 168 k-points) on 16 vCPUs, summing to 4.2 h.", "phonopy, phonon spectrum and thermal properties from given force constants (6 atoms): 2 s on 4 vCPUs (AMD EPYC).", "phonopy, phonon density of states from given force constants (6 atoms): 1 s on 4 vCPUs (AMD EPYC).", "phonopy, phonon dispersion from given force constants (6 atoms): 1 s on 4 vCPUs (AMD EPYC).", "Together these used 67 vCPU-hours."]}}